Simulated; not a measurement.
{"property": "formation energy and charge levels of a defect in a 2D semiconductor or insulator", "host": "monolayer h-BN (honeycomb)", "formula": "BN", "defect": "an adatom of vanadium (V)", "symbol": "V_ad", "series": ["Adatoms on monolayer h-BN, with what is put in changing", "Monolayers with V as an adatom, with the host changing"], "method": "Plane-wave PAW DFT in our DFT code, on a free-standing monolayer that repeats only in its plane, with no symmetry and no vibrations. r²SCAN+rVV10 made 85 rough relaxations in a cell of 50 sites at one k-point, from different sites, remade bonds, random moves and net spins, and from the lowest neutral shapes among 120 relaxations in a learned potential. The search had no starts from the learned potential PET-MAD. In 3,051 other cases its starts gave a neutral form over 0.1 eV (4% of a typical gap) below the other first starts' in 1.0%, and such a form of another defect in 2.4%. That test covered only neutral states. r²SCAN+rVV10 relaxed the lowest few at each charge in the main cell of 162 sites at Γ, and HSE06, which has no dispersion here, relaxed the lowest few of those, and each charge's shape at the next. r²SCAN+rVV10 also tried HSE06's lowest. rev-vdW-DF2 relaxed only r²SCAN+rVV10's lowest, or failing that HSE06's. Each of these three functionals has its own lattice, which is held. Forces were brought under 0.025 eV/Å. The charges from −2 to +2 were tried. The screened hybrid is a single point on HSE06's structure. It is r²SCAN with a share of exact exchange that follows the sheet's calculated screening, from 18% at short range to 100% at long range. Spin–orbit coupling is only in the values that name it, which are single points with any moment along the normal. Each listed charge's lowest state in the main cell was tested by our DFT code's search for lower electronic states. A charged cell is corrected to a lone defect by our own form of the dielectric-slab correction (after Komsa and others, Phys. Rev. X 4, 031044), with r²SCAN+rVV10's static polarisabilities and the far atoms' potentials.", "lab_check_and_known_error": "This kind missed its lab check for levels, sites and ionisation energies, and passed it for the type of doping. The levels were measured by tunnelling in Mo and W dichalcogenides on substrates, while these sheets are free, and are themselves uncertain by 0.1 to 0.35 eV. With spin–orbit shifts added, HSE06's one-electron levels missed 21 measured depths by 0.30 eV on average (14% of the gap, against a mark of 10%), mostly by being shallower, and ordered 87% of clearly different pairs rightly. Its charge transition levels missed 12 by 0.29 eV (15%), the screened hybrid's by 0.27 (14%), and both ordered only 55% rightly. HSE06 had the measured type of doping in 24 of 26 cases, and the site, shape or spin in 10 of 14, some of them measured on thicker crystals, and two hosts' ionisation energies missed by 3% on average. Before doubtful measurements were set aside those were 25 of 29, 10 of 15 and, for three hosts, 6%. No formation energy was checked against a measurement. In r²SCAN+rVV10, and mostly in Mo and W dichalcogenides, a cell about twice as large moved formation energies and levels by 0.02 eV on average (under 1% of the mean energy or gap), though a shallow carrier's can move by 0.2. In that functional VASP repeated 49 formation energies to 0.02 eV on average (0.7% of their mean size), and 99 levels to under 0.01 eV (0.3% of the gap). In 59 cases from across this kind, a search with three times the starts found an HSE06 state that was over 0.1 eV lower (4% of a typical gap) at 10 of 195 charges, by up to 0.85 eV, though at none in a Mo or W dichalcogenide.", "definitions": "A defect counts as named while its guests stay near their sites and no other atom leaves its own by most of a bond. Other defects of the same atoms, such as swaps, weren't searched in full. Charge transition levels are thermodynamic, between the lowest shapes and spins found at each charge, and include the weakly screened energy of charging a sheet in vacuum. Of the band gaps, only the screened hybrid's and G₀W₀'s have that energy too, so a level just beyond another method's edge (a negative depth) can be inside a free sheet's gap. The screened hybrid's depths can be a few tenths of an eV too large, as its gap is mostly wider than G₀W₀'s and lacks spin–orbit coupling. A substrate or a dielectric would narrow the gap, and make donors and acceptors shallower. A carrier spreads over the cell if its mean weight on the outer half of the atoms is over 60% of that on all. A charge that is only such a carrier isn't counted, and a method that doesn't hold a charge has no value for its levels. A defect that is positive at mid-gap acts as a donor, and one that is negative as an acceptor, while a neutral one may still be a deep trap. There two charges are given where a level lies within 0.1 eV, and a neutral defect's spread carrier counts as given up. The screening length is 2π times the in-plane polarisability. One-electron levels are Kohn–Sham eigenvalues above that method's valence band, aligned by the far atoms with no charge correction. They're among the ten bands on either side of the last filled one, less those that spread over the cell. Without spin or spin–orbit coupling each holds two electrons. HSE06's solid reservoirs have r²SCAN+rVV10's cells, which are scaled to its own minimum unless they hold layers, chains or molecules. In a limit that is rich in one of the host's elements, the monolayer sets the other's, and no further compound is considered. A method in which the monolayer is unstable against its elements has no such limits. Heights count from the bent sheet, and nearest atoms are in Å from the defect's middle, with z along the normal. Moments are Hirshfeld's. A small v is a vacancy.", "notes": ["The bottom of this sheet's conduction band is a weakly bound state near the vacuum level, so depths from it are less sure.", "HSE06 suits metals poorly, so its formation energies that rest on metallic vanadium are less sure, though the levels don't rest on that. In HSE06, r²SCAN+rVV10 and rev-vdW-DF2 that metal has a cohesion of about 3.5, 4.9 and 5.6 eV an atom.", "At the charge -2, HSE06 didn't hold a further electron at the defect.", "In the screened hybrid the charge +2 is stable over less than 0.15 eV, which is within the method's error."], "host_values": {"lattice_constants_Å": {"HSE06": [2.495], "r²SCAN+rVV10": [2.499], "rev-vdW-DF2": [2.509]}, "bonds_in_HSE06_Å": {"B–N": [1.44]}, "band_gap_eV": {"HSE06": 5.67, "screened hybrid": 7.72, "r²SCAN+rVV10": 5.21, "rev-vdW-DF2": 4.36, "r²SCAN+rVV10 with spin–orbit coupling": 5.21, "G₀W₀ from r²SCAN, on HSE06's structure": 7.34}, "valence_band_from_the_vacuum_eV": {"HSE06": -6.57, "screened hybrid": -7.85, "r²SCAN+rVV10": -6.04, "rev-vdW-DF2": -5.97, "r²SCAN+rVV10 with spin–orbit coupling": -6.04}, "static_screening_length_in_r²SCAN+rVV10_Å": 8.6, "formation_energy_eV_per_formula_unit": {"HSE06": -2.67, "r²SCAN+rVV10": -2.69, "rev-vdW-DF2": -2.55}}, "formation_energy_when_neutral_eV": {"from non-magnetic bcc V": {"HSE06": 3.26, "r²SCAN+rVV10": 4.24, "rev-vdW-DF2": 4.78}}, "energy_released_as_the_free_neutral_atom_joins_the_sheet_eV": {"HSE06": 0.26, "r²SCAN+rVV10": 0.67, "rev-vdW-DF2": 0.79}, "charge_with_the_Fermi_level_at_mid_gap": {"HSE06": "0", "screened hybrid": "0", "r²SCAN+rVV10": "0", "rev-vdW-DF2": "0"}, "charges_stable_within_the_gap": {"HSE06": [1, 0], "screened hybrid": [2, 1, 0, -1]}, "charge_transition_levels": [{"transition": "(+2/+1)", "from_the_vacuum_eV": {"HSE06": -7.73, "screened hybrid": -7.83, "r²SCAN+rVV10": -7.64, "rev-vdW-DF2": -7.63, "r²SCAN+rVV10 with spin–orbit coupling": -7.63}, "above_the_valence_band_eV": {"HSE06": -1.16, "screened hybrid": 0.02, "r²SCAN+rVV10": -1.59, "rev-vdW-DF2": -1.65, "r²SCAN+rVV10 with spin–orbit coupling": -1.59}, "below_the_conduction_band_eV": {"HSE06": 6.83, "screened hybrid": 7.7, "r²SCAN+rVV10": 6.8, "rev-vdW-DF2": 6.02, "r²SCAN+rVV10 with spin–orbit coupling": 6.8}}, {"transition": "(+1/0)", "from_the_vacuum_eV": {"HSE06": -4.39, "screened hybrid": -4.43, "r²SCAN+rVV10": -4.44, "rev-vdW-DF2": -4.73, "r²SCAN+rVV10 with spin–orbit coupling": -4.44}, "above_the_valence_band_eV": {"HSE06": 2.17, "screened hybrid": 3.41, "r²SCAN+rVV10": 1.6, "rev-vdW-DF2": 1.24, "r²SCAN+rVV10 with spin–orbit coupling": 1.6}, "below_the_conduction_band_eV": {"HSE06": 3.49, "screened hybrid": 4.31, "r²SCAN+rVV10": 3.6, "rev-vdW-DF2": 3.12, "r²SCAN+rVV10 with spin–orbit coupling": 3.6}}, {"transition": "(0/-1)", "caution": "Some of these results are doubtful; see the notes after them.", "from_the_vacuum_eV": {"HSE06": -0.76, "screened hybrid": -0.69, "r²SCAN+rVV10": -0.94, "rev-vdW-DF2": -1.48, "r²SCAN+rVV10 with spin–orbit coupling": -0.94}, "above_the_valence_band_eV": {"HSE06": 5.81, "screened hybrid": 7.16, "r²SCAN+rVV10": 5.1, "rev-vdW-DF2": 4.49, "r²SCAN+rVV10 with spin–orbit coupling": 5.1}, "below_the_conduction_band_eV": {"HSE06": -0.14, "screened hybrid": 0.56, "r²SCAN+rVV10": 0.11, "rev-vdW-DF2": -0.13, "r²SCAN+rVV10 with spin–orbit coupling": 0.11}, "notes_on_the_results": {"caution": ["In HSE06, the screened hybrid, r²SCAN+rVV10, rev-vdW-DF2 and r²SCAN+rVV10 with spin–orbit coupling electrons reach far into the cell's vacuum, so that state may not be bound."]}}], "agreement_of_the_methods": "HSE06, r²SCAN+rVV10 and rev-vdW-DF2 agree on the sign of the formation energy from the elements, and span 1.52 eV, or 32% of the largest. HSE06, screened hybrid, r²SCAN+rVV10 and rev-vdW-DF2 agree on its charge at mid-gap. From the vacuum, the 4 functionals' (+2/+1) levels span 0.20 eV, or 4% of HSE06's gap. From the vacuum, the 4 functionals' (+1/0) levels span 0.34 eV, or 6% of HSE06's gap. From the vacuum, the 4 functionals' (0/-1) levels span 0.79 eV, or 14% of HSE06's gap.", "states": [{"charge": 2, "method": "HSE06", "net_spin_μB": 3, "structure": "One V lies 1.76 Å from the sheet's middle plane, in a hollow, with 3 N at 2.18 Å and 3 B at 2.37 Å. The sheet bends by 0.2 Å across the cell.", "largest_moments_μB": ["V 2.85"], "Bader_charges_e": ["V +1.44"], "one_electron_levels_in_the_gap_eV": {"HSE06": ["1.10 (×2): up, empty, 83% on V, 11% on N, 6% on B", "1.18: up, empty, 84% on V, 10% on N, 7% on B", "4.37 (×2): up, empty, 54% on B, 29% on N, 17% on V", "4.89 (×3): up, empty, 49% on B, 31% on N, 21% on V", "2.04: down, empty, 74% on V, 15% on N, 12% on B", "2.21 (×2): down, empty, 66% on V, 20% on B, 14% on N", "2.44 (×2): down, empty, 86% on V, 9% on N, 6% on B", "2.66: down, empty, 93% on V", "4.94 (×2): down, empty, 47% on B, 30% on V, 24% on N", "5.01: down, empty, 64% on B, 31% on N", "5.23: down, empty, 62% on B, 27% on N, 11% on V"], "r²SCAN+rVV10 with spin–orbit coupling": ["0.18 (×2): empty", "0.69: empty", "1.33: empty", "1.36: empty", "1.53: empty", "1.59 (×2): empty", "2.38: empty", "3.68 (×2): empty", "4.21 (×3): empty", "4.34 (×3): empty", "4.52 (×3): empty"]}, "charge_correction_eV": 3.83, "nearest_atoms": ["V 0.00 0.00 1.98", "N 1.23 0.72 0.33", "N 0.00 -1.42 0.33", "N -1.24 0.72 0.33", "B 1.29 -0.74 0.13", "B 0.00 1.49 0.14", "B -1.29 -0.74 0.14"]}, {"charge": 1, "method": "HSE06", "net_spin_μB": 4, "structure": "One V lies 2.04 Å from the sheet's middle plane, in a hollow, with 2 N at 2.29 Å and 3 B at 2.34 and 2.68 (×2) Å. The sheet bends by 0.2 Å across the cell.", "largest_moments_μB": ["V 3.69", "B 0.06"], "Bader_charges_e": ["V +0.88"], "one_electron_levels_in_the_gap_eV": {"HSE06": ["0.70: up, filled, 87% on V, 9% on N", "2.80: up, empty, 88% on V, 7% on N, 5% on B", "3.59: up, empty, 88% on V, 6% on B, 6% on N", "4.67: up, empty, 45% on V, 30% on B, 24% on N", "5.44: up, empty, 53% on B, 28% on N, 19% on V", "5.58 (×2): up, empty, 60% on B, 29% on N, 11% on V", "3.77: down, empty, 70% on V, 15% on B, 15% on N", "4.50: down, empty, 40% on B, 40% on V, 20% on N", "4.79: down, empty, 45% on B, 36% on V, 20% on N", "4.98: down, empty, 69% on V, 19% on B, 12% on N", "5.28: down, empty, 50% on V, 33% on B, 17% on N", "5.62: down, empty, 46% on V, 32% on B, 21% on N"], "r²SCAN+rVV10 with spin–orbit coupling": ["0.08: filled", "0.70: filled", "1.92: empty", "2.08: empty", "3.27: empty", "3.61: empty", "3.72: empty", "3.79: empty", "3.89: empty", "4.23: empty", "4.38: empty", "4.67: empty", "4.80: empty", "4.92: empty", "5.01 (×2): empty", "5.05 (×2): empty", "5.12 (×2): empty"]}, "charge_correction_eV": 0.98, "nearest_atoms": ["V 0.00 0.00 2.19", "N 0.37 -1.21 0.29", "N -0.86 0.93 0.28", "B -0.90 -0.52 0.10", "B 1.65 -0.50 0.14", "B 0.39 1.68 0.14", "N 1.63 0.94 0.10"]}, {"charge": 0, "method": "HSE06", "net_spin_μB": 5, "structure": "One V lies 2.40 Å from the sheet's middle plane, in line with a site of N along the normal, with 1 N at 2.34 Å and 3 B at 2.79 Å.", "largest_moments_μB": ["V 4.53", "B 0.06", "B 0.06", "B 0.06", "N 0.06"], "Bader_charges_e": ["V +0.17"], "one_electron_levels_in_the_gap_eV": {"HSE06": ["2.41 (×2): up, filled, 90% on V, 5% on B, 5% on N", "2.85: up, filled, 83% on V, 10% on N, 8% on B", "2.93 (×2): up, filled, 94% on V", "5.59 (×2): up, empty, 42% on V, 33% on B, 25% on N", "5.66: up, empty, 84% on V, 11% on B, 5% on N", "5.34: down, empty, 49% on V, 26% on N, 25% on B"], "r²SCAN+rVV10 with spin–orbit coupling": ["2.20: filled", "2.44 (×2): filled", "3.08: filled", "3.12: filled", "4.21: empty", "4.82 (×3): empty", "5.10 (×2): empty"]}, "nearest_atoms": ["V 0.00 0.00 2.48", "N 0.00 0.00 0.14", "B 0.00 -1.45 0.09", "B -1.26 0.73 0.09", "B 1.26 0.73 0.09"]}, {"charge": -1, "method": "HSE06", "net_spin_μB": 4, "structure": "One V lies 2.34 Å from the sheet's middle plane, in line with a site of N along the normal, with 1 N at 2.32 Å and 3 B at 2.72 Å.", "largest_moments_μB": ["V 3.61", "B 0.08", "B 0.08", "B 0.08", "N 0.06"], "Bader_charges_e": ["V -0.38"], "one_electron_levels_in_the_gap_eV": {"HSE06": ["3.48 (×2): up, filled, 86% on V, 8% on B, 7% on N", "4.00 (×2): up, filled, 89% on V, 6% on B", "4.12: up, filled, 75% on V, 13% on N, 12% on B", "0.17: down, filled, 88% on N, 12% on B", "5.08: down, filled, 69% on V, 16% on N, 15% on B", "5.62: down, empty, 51% on N, 45% on B"], "r²SCAN+rVV10 with spin–orbit coupling": ["0.20 (×2): filled", "3.40 (×3): filled", "3.91: filled", "3.95: filled", "4.37: filled"]}, "charge_correction_eV": 1.13, "nearest_atoms": ["V 0.00 0.00 2.46", "N -0.01 0.00 0.14", "B 1.25 0.72 0.17", "B -0.01 -1.45 0.16", "B -1.26 0.72 0.16"]}], "run_times": ["r²SCAN+rVV10 single point in our DFT code (50 atoms): 9 s on 4 vCPUs (AMD EPYC).", "r²SCAN+rVV10 rough relaxations of the search, up to eight in turn, in our DFT code, 19 runs (51 atoms): 121 to 6,450 s each on 4 vCPUs (AMD EPYC 9755).", "relaxations with a learned potential, and not DFT (51 atoms): 8 s on one shared H100.", "r²SCAN+rVV10 single point in our DFT code, 6 runs (162 to 163 atoms): 28 to 222 s each on 16 vCPUs (AMD EPYC, AMD EPYC 9755, Intel Xeon 6975P-C).", "r²SCAN+rVV10 relaxation in our DFT code, 6 runs (163 atoms): 230 to 3,766 s each on 16 vCPUs (AMD EPYC 9755, Intel Xeon 6975P-C).", "HSE06 single point in our DFT code (162 atoms): 16 s on one H200.", "HSE06 relaxation in our DFT code, 9 runs (163 atoms): 20 to 57 s each on one H100.", "HSE06 search for a lower electronic state in our DFT code, 4 runs (163 atoms): 40 to 55 s each on one H100.", "r²SCAN+rVV10 search for a lower electronic state in our DFT code, 4 runs (163 atoms): 285 to 723 s each on 16 vCPUs (AMD EPYC 9755, Intel Xeon 6975P-C).", "screened hybrid single point in our DFT code (162 atoms): 33 s on one H200.", "screened hybrid single point with a search for a lower electronic state in our DFT code, 4 runs (163 atoms): 91 to 180 s each on one H100.", "rev-vdW-DF2 single point in our DFT code (162 atoms): 27 s on 16 vCPUs (AMD EPYC).", "rev-vdW-DF2 relaxation with a search for a lower electronic state in our DFT code, 4 runs (163 atoms): 338 to 395 s each on 16 vCPUs (AMD EPYC 9755).", "r²SCAN+rVV10 spin–orbit single point in our DFT code (162 atoms): 14 s on one H200.", "r²SCAN+rVV10 spin–orbit single point with a search for a lower electronic state in our DFT code, 4 runs (163 atoms): 31 to 55 s each on one H100."]}